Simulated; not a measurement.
{"formula": "C12H19N3O4", "space_group": "Pc", "property": "electric field gradients and quadrupole couplings", "method": {"name": "r²SCAN+rVV10", "program": "dft", "known_error": "In our tests on 74 crystals, 83 quadrupole couplings of various elements lay typically 10% from the measured ones, and within 25% four times in five, though small ones can be far off."}, "notes": ["The gradients are for atoms at rest. Vzz is the tensor's principal value of largest size. A coupling is the size of eQVzz/h, for the isotope's tabulated quadrupole moment Q (Stone, IAEA, INDC(NDS)-0833, 2021). A site's number counts its element's sites in the structure's order.", "Our tests had no ²H, and no ¹⁴N in a molecule. Where water or a CH₃, NH₃ or NH₄ group turns, a measured coupling is an average, and can be far smaller.", "The remaining notes are on the crystal's structure and ground state.", "In a crystal of molecules, the gap in r²SCAN+rVV10 was typically 35 to 45% narrower than by G₀W₀ in our tests."], "caution": "Some of these results are doubtful; see the notes after them.", "values": {"sites": {"C1": {"Vzz_1e21_V_per_m2": 3.44, "asymmetry": 0.22}, "C2": {"Vzz_1e21_V_per_m2": 1.63, "asymmetry": 0.55}, "C3": {"Vzz_1e21_V_per_m2": 2.68, "asymmetry": 0.72}, "C4": {"Vzz_1e21_V_per_m2": 4.16, "asymmetry": 0.38}, "C5": {"Vzz_1e21_V_per_m2": 3.31, "asymmetry": 0.22}, "C6": {"Vzz_1e21_V_per_m2": 0.36, "asymmetry": 0.62}, "C7": {"Vzz_1e21_V_per_m2": 0.57, "asymmetry": 0.93}, "C8": {"Vzz_1e21_V_per_m2": 2.89, "asymmetry": 0.53}, "C9": {"Vzz_1e21_V_per_m2": 0.6, "asymmetry": 0.53}, "C10": {"Vzz_1e21_V_per_m2": 3.64, "asymmetry": 0.27}, "C11": {"Vzz_1e21_V_per_m2": 1.85, "asymmetry": 0.48}, "C12": {"Vzz_1e21_V_per_m2": 3.04, "asymmetry": 0.92}, "H1": {"Vzz_1e21_V_per_m2": 2.84, "asymmetry": 0.09, "isotope": "2H", "quadrupole_coupling_size_MHz": 0.196, "highest_NQR_line_MHz": 0.152}, "H2": {"Vzz_1e21_V_per_m2": 2.72, "asymmetry": 0.04, "isotope": "2H", "quadrupole_coupling_size_MHz": 0.188, "highest_NQR_line_MHz": 0.143}, "H3": {"Vzz_1e21_V_per_m2": 2.89, "asymmetry": 0.04, "isotope": "2H", "quadrupole_coupling_size_MHz": 0.2, "highest_NQR_line_MHz": 0.152}, "H4": {"Vzz_1e21_V_per_m2": 2.77, "asymmetry": 0.02, "isotope": "2H", "quadrupole_coupling_size_MHz": 0.192, "highest_NQR_line_MHz": 0.144}, "H5": {"Vzz_1e21_V_per_m2": 2.66, "asymmetry": 0.06, "isotope": "2H", "quadrupole_coupling_size_MHz": 0.184, "highest_NQR_line_MHz": 0.14}, "H6": {"Vzz_1e21_V_per_m2": 2.77, "asymmetry": 0.04, "isotope": "2H", "quadrupole_coupling_size_MHz": 0.191, "highest_NQR_line_MHz": 0.145}, "H7": {"Vzz_1e21_V_per_m2": 2.79, "asymmetry": 0.04, "isotope": "2H", "quadrupole_coupling_size_MHz": 0.193, "highest_NQR_line_MHz": 0.146}, "H8": {"Vzz_1e21_V_per_m2": 2.67, "asymmetry": 0.07, "isotope": "2H", "quadrupole_coupling_size_MHz": 0.185, "highest_NQR_line_MHz": 0.142}, "H9": {"Vzz_1e21_V_per_m2": 2.69, "asymmetry": 0.05, "isotope": "2H", "quadrupole_coupling_size_MHz": 0.186, "highest_NQR_line_MHz": 0.142}, "H10": {"Vzz_1e21_V_per_m2": 2.51, "asymmetry": 0.04, "isotope": "2H", "quadrupole_coupling_size_MHz": 0.173, "highest_NQR_line_MHz": 0.132}, "H11": {"Vzz_1e21_V_per_m2": 2.79, "asymmetry": 0.02, "isotope": "2H", "quadrupole_coupling_size_MHz": 0.193, "highest_NQR_line_MHz": 0.146}, "H12": {"Vzz_1e21_V_per_m2": 2.8, "asymmetry": 0.03, "isotope": "2H", "quadrupole_coupling_size_MHz": 0.194, "highest_NQR_line_MHz": 0.147}, "H13": {"Vzz_1e21_V_per_m2": 2.82, "asymmetry": 0.1, "isotope": "2H", "quadrupole_coupling_size_MHz": 0.195, "highest_NQR_line_MHz": 0.151}, "H14": {"Vzz_1e21_V_per_m2": 2.82, "asymmetry": 0.04, "isotope": "2H", "quadrupole_coupling_size_MHz": 0.195, "highest_NQR_line_MHz": 0.148}, "H15": {"Vzz_1e21_V_per_m2": 2.91, "asymmetry": 0.23, "isotope": "2H", "quadrupole_coupling_size_MHz": 0.201, "highest_NQR_line_MHz": 0.163}, "H16": {"Vzz_1e21_V_per_m2": 2.09, "asymmetry": 0.04, "isotope": "2H", "quadrupole_coupling_size_MHz": 0.144, "highest_NQR_line_MHz": 0.11}, "H17": {"Vzz_1e21_V_per_m2": 2.63, "asymmetry": 0.06, "isotope": "2H", "quadrupole_coupling_size_MHz": 0.181, "highest_NQR_line_MHz": 0.139}, "H18": {"Vzz_1e21_V_per_m2": 2.21, "asymmetry": 0.04, "isotope": "2H", "quadrupole_coupling_size_MHz": 0.152, "highest_NQR_line_MHz": 0.116}, "H19": {"Vzz_1e21_V_per_m2": 2.91, "asymmetry": 0.03, "isotope": "2H", "quadrupole_coupling_size_MHz": 0.201, "highest_NQR_line_MHz": 0.153}, "O1": {"Vzz_1e21_V_per_m2": -12.5, "asymmetry": 0.54, "isotope": "17O", "quadrupole_coupling_size_MHz": 7.77, "highest_NQR_line_MHz": 2.22}, "O2": {"Vzz_1e21_V_per_m2": -20.9, "asymmetry": 0.9, "isotope": "17O", "quadrupole_coupling_size_MHz": 12.9, "highest_NQR_line_MHz": 3.47}, "O3": {"Vzz_1e21_V_per_m2": -21.2, "asymmetry": 0.84, "isotope": "17O", "quadrupole_coupling_size_MHz": 13.1, "highest_NQR_line_MHz": 3.57}, "O4": {"Vzz_1e21_V_per_m2": -11.7, "asymmetry": 0.67, "isotope": "17O", "quadrupole_coupling_size_MHz": 7.26, "highest_NQR_line_MHz": 2.03}, "N1": {"Vzz_1e21_V_per_m2": -2.22, "asymmetry": 0.64, "Vzz_axis": "at 60° to its shortest bond (to O)", "isotope": "14N", "quadrupole_coupling_size_MHz": 1.09, "highest_NQR_line_MHz": 0.996}, "N2": {"Vzz_1e21_V_per_m2": 2.72, "asymmetry": 0.27, "Vzz_axis": "towards a neighbouring C", "isotope": "14N", "quadrupole_coupling_size_MHz": 1.34, "highest_NQR_line_MHz": 1.1}, "N3": {"Vzz_1e21_V_per_m2": -7.99, "asymmetry": 0.36, "Vzz_axis": "at 90° to the line to its nearest atom, an H", "isotope": "14N", "quadrupole_coupling_size_MHz": 3.95, "highest_NQR_line_MHz": 3.32}}}, "structure": {"cell": {"a": 4.715, "b": 12.464, "c": 11.231, "beta": 99.24}, "sites": [["C", "2a", 0, 0.0131, 0], ["C", "2a", 0.0724, 0.2266, 0.9379], ["C", "2a", 0.1666, 0.0399, 0.9121], ["C", "2a", 0.1453, 0.4643, 0.6022], ["C", "2a", 0.2055, 0.1474, 0.8827], ["C", "2a", 0.3059, 0.3677, 0.565], ["C", "2a", 0.5303, 0.3196, 0.663], ["C", "2a", 0.5796, 0.2708, 0.165], ["C", "2a", 0.6361, 0.2112, 0.6258], ["C", "2a", 0.7123, 0.3018, 0.2925], ["C", "2a", 0.8705, 0.0922, 0.0577], ["C", "2a", 0.8997, 0.2014, 0.0267], ["H", "2a", 0.0985, 0.3102, 0.9146], ["H", "2a", 0.1461, 0.3069, 0.5301], ["H", "2a", 0.3391, 0.1657, 0.8157], ["H", "2a", 0.4382, 0.3122, 0.746], ["H", "2a", 0.391, 0.3212, 0.137], ["H", "2a", 0.4052, 0.3928, 0.4876], ["H", "2a", 0.461, 0.1529, 0.6095], ["H", "2a", 0.5032, 0.1885, 0.1666], ["H", "2a", 0.5609, 0.2814, 0.3526], ["H", "2a", 0.5868, 0.4609, 0.267], ["H", "2a", 0.7113, 0.375, 0.684], ["H", "2a", 0.8017, 0.1782, 0.6951], ["H", "2a", 0.7467, 0.0696, 0.1271], ["H", "2a", 0.7244, 0.2182, 0.5419], ["H", "2a", 0.8184, 0.359, 0.0538], ["H", "2a", 0.8363, 0.4435, 0.3918], ["H", "2a", 0.9122, 0.2583, 0.3213], ["H", "2a", 0.9384, 0.4409, 0.2555], ["H", "2a", 0.9756, 0.0702, 0.5227], ["O", "2a", 0.2272, 0.4942, 0.2047], ["O", "2a", 0.2465, 0.1372, 0.3733], ["O", "2a", 0.4568, 0.0162, 0.2787], ["O", "2a", 0.9326, 0.4989, 0.5293], ["N", "2a", 0.297, 0.0419, 0.3514], ["N", "2a", 0.7717, 0.4189, 0.302], ["N", "2a", 0.7726, 0.2825, 0.0779]], "relaxed_in": "r²SCAN+rVV10", "starting_structure": "a measured one from the Crystallography Open Database"}, "ground_state": {"method": "r²SCAN+rVV10", "program": "dft", "energy_above_hull_meV_per_atom": 209, "magnetic_order": "none"}, "notes_on_the_results": {"notes": ["By Löwdin's projections, N1's p orbital along the axis of Vzz holds 1.13 electrons, and the two across it 1.07 each on average; N2's p orbital along the axis of Vzz holds 1.27 electrons, and the two across it 1.43 each on average; N3's p orbital along the axis of Vzz holds 1.62 electrons, and the two across it 1.23 each on average. These counts move charge from anions to cations, so they compare only between sites with like neighbours, and to about 0.03 electron. In our tests such counts followed large changes of a gradient, but not always those of about 10%.", "Where the asymmetry is near 1, Vzz's sign and axis say little.", "The remaining notes are on the crystal's structure and ground state.", "Its volume ends 5% smaller than in the measured structure from which it began. The calculation leaves out thermal and zero-point expansion."]}, "run_times": {"this_property": ["r²SCAN+rVV10 single point with electric field gradients (76 atoms, 72 k-points): 29 s on 16 vCPUs (AMD EPYC).", "r²SCAN+rVV10 single point (76 atoms, 72 k-points): 41 s on 16 vCPUs (AMD EPYC).", "Together these used 19 vCPU-minutes."]}}